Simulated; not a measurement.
{"formula": "K3Cr3TaSe8", "space_group": "R-3m", "property": "electric field gradients and quadrupole couplings", "method": {"name": "r²SCAN+rVV10", "program": "dft", "known_error": "In our tests on 74 crystals, none a known magnet or with a U, 83 quadrupole couplings lay typically 10% from the measured ones, but small ones can be far off, and in four salts with nearly degenerate d orbitals Fe's Mössbauer splittings were mostly 1.6 to 3 times too large."}, "notes": ["The gradients are for atoms at rest. Vzz is the tensor's principal value of largest size. A coupling is the size of eQVzz/h, for the isotope's tabulated quadrupole moment Q (Stone, IAEA, INDC(NDS)-0833, 2021). A site's number counts its element's sites in the structure's order.", "Spin–orbit coupling is left out, which can move the gradients at and beside Ta. In our tests it moved some heavy elements' by next to nothing, and Bi's in Bi₂Se₃ by over half.", "The gradients are those of the magnetic state, whose order, uneven filling of the orbitals or slight distortion can give a site a gradient or an asymmetry that the structure's symmetry forbids. Where it makes a site's atoms differ, the largest is given. An NQR line leaves out the hyperfine field of that order, which would split it.", "The remaining notes are on the crystal's structure and ground state.", "Without a U, r²SCAN+rVV10 can turn an insulating sulfide or selenide with moments into a metal, as r²SCAN did GaV₄S₈ in our tests, though most such metals had no gap in HSE06 either.", "r²SCAN+rVV10 can give a metal moments that are too large, or that the real one lacks, and can choose the wrong order."], "caution": "Some of these results are doubtful; see the notes after them.", "structure": {"cell": {"a": 7.521, "c": 22.559}, "sites": [["K", "9d", 0.5, 0, 0.5], ["Cr", "9e", 0.5, 0, 0], ["Ta", "3a", 0, 0, 0], ["Se", "6c", 0, 0, 0.2728], ["Se", "18h", 0.1642, 0.8358, 0.6045]], "relaxed_in": "r²SCAN+rVV10", "starting_structure": "a calculated one from the Alexandria database"}, "values": {"sites": {"K": {"Vzz_1e21_V_per_m2": -2.29, "asymmetry": 0.62, "Vzz_axis": "at 45° to its shortest bond (to Se)", "isotope": "39K", "quadrupole_coupling_size_MHz": 3.34, "highest_NQR_line_MHz": 1.77}, "Cr": {"Vzz_1e21_V_per_m2": -2.31, "asymmetry": 0.02, "isotope": "53Cr", "quadrupole_coupling_size_MHz": 8.38, "highest_NQR_line_MHz": 4.19}, "Ta": {"Vzz_1e21_V_per_m2": null}, "Se1": {"Vzz_1e21_V_per_m2": -3.03, "asymmetry": 0.0}, "Se2": {"Vzz_1e21_V_per_m2": -6.99, "asymmetry": 0.19}}}, "ground_state": {"method": "r²SCAN+rVV10", "program": "dft", "energy_above_hull_meV_per_atom": 42, "magnetic_order": "ferromagnetic", "kind_of_order_is_decided_in_this_method": false}, "notes_on_the_results": {"notes": ["In 10²¹ V/m², Vzz comes out as +3.9 (asymmetry 0.00) at Ta. That isn't given as a value, since it changes much with the k-points.", "At Cr, Se1 and Se2, a coarser mesh of k-points may change the gradient by up to a quarter, or by 0.04 × 10²¹ V/m² where it is small.", "The remaining notes are on the crystal's structure and ground state.", "The magnetic order is undecided, since the lowest states are too close to rank with confidence.", "The Ta ions lie on a symmetry axis and, by a rough count from the net moment, may have their d level partly filled, and no run started from a Jahn–Teller distortion that alternates from ion to ion. So r²SCAN+rVV10 could have missed a gap that needs such a distortion, or an order of the orbitals or charges.", "The ground state's Fermi level lies about 0.3 eV above a gap of about 0.6 eV, with 1 electron between them for every 15 atoms."]}, "run_times": {"this_property": ["r²SCAN+rVV10 single point with electric field gradients, 2 runs (15 atoms, spin-polarised): 46 s (245 k-points) and 1.9 min (675 k-points) on 16 vCPUs (Intel Xeon)."]}}